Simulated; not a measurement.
{"formula": "NaNdP4O12", "space_group": "P2_1/c", "property": "elastic stiffness", "method": {"name": "r²SCAN, from the stresses under strains of about 1% with the atoms relaxed, at 0 K", "program": "our DFT code", "known_error": "In our tests of r²SCAN on semiconductors and insulators without moments, the bulk modulus was typically 6% from the measured one (167 crystals), and the shear modulus 4%, mostly too high (57)."}, "notes": ["The constants are the independent ones, in Voigt's notation, with x along a and y in the plane of a and b.", "The first three moduli are a polycrystal's, as Hill's means of Reuss's and Voigt's bounds, and they give the sound speeds and the Debye temperature. The hydrostatic bulk modulus is a single crystal's, in the limit of zero pressure. The minimum conductivity is Cahill's estimate of what vibrations alone would carry in the same solid fully disordered, at high temperature, and isn't the crystal's.", "An elastically stable crystal can still have unstable vibrations.", "With 4f held in the core, any softening from those electrons' order or their response to a strain is left out. In our tests on 19 such crystals of trivalent lanthanides, eight of them elements, the bulk modulus was typically 4% from the measured one.", "The remaining notes are on the crystal's structure and ground state.", "Nd is calculated as trivalent, with its 4f electrons held in the core, so their moment and levels are left out. Its PAW file is pslibrary's, regenerated with an added f projector that was set by agreement with VASP.", "The gap in r²SCAN is usually too narrow, but the 4f levels that are left out, above all Pr's and Tb's, can really lie inside a wide gap, and make the real one narrower still."], "structure": {"cell": {"a": 7.22, "b": 13.135, "c": 12.243, "beta": 125.62}, "sites": [["Na", "4e", 0.0645, 0.2215, 0.0652], ["Nd", "4e", 0.4619, 0.2176, 0.9763], ["P", "4e", 0.006, 0.6005, 0.2579], ["P", "4e", 0.1167, 0.6147, 0.7351], ["P", "4e", 0.3393, 0.6283, 0.1944], ["P", "4e", 0.4249, 0.0895, 0.6966], ["O", "4e", 0.0755, 0.5137, 0.7888], ["O", "4e", 0.0891, 0.1455, 0.8988], ["O", "4e", 0.0955, 0.6238, 0.1687], ["O", "4e", 0.19, 0.6071, 0.4051], ["O", "4e", 0.2001, 0.1651, 0.2928], ["O", "4e", 0.2144, 0.6895, 0.8466], ["O", "4e", 0.3033, 0.5801, 0.7116], ["O", "4e", 0.3182, 0.7108, 0.1041], ["O", "4e", 0.3406, 0.1609, 0.5821], ["O", "4e", 0.348, 0.5224, 0.1328], ["O", "4e", 0.3554, 0.1091, 0.7879], ["O", "4e", 0.4769, 0.1331, 0.159]], "relaxed_in": "r²SCAN", "starting_structure": "a measured one from the Crystallography Open Database"}, "values": {"bulk_modulus_GPa": 50.6, "shear_modulus_GPa": 35.0, "young_modulus_GPa": 85.3, "poisson_ratio": 0.22, "elastically_stable": true, "elastic_constants_GPa": {"C11": 119, "C12": 27.3, "C13": 30.8, "C22": 100, "C23": 12.1, "C33": 101, "C44": 24.8, "C55": 30.2, "C66": 41.4, "C15": 2.0, "C25": -0.1, "C35": 4.0, "C46": -2.5}, "density_g_per_cm3": 3.4, "hydrostatic_bulk_modulus_GPa": 49.9, "bulk_modulus_bounds_GPa": [49.9, 51.2], "shear_modulus_bounds_GPa": [34.0, 36.0], "universal_anisotropy_index": 0.31, "bulk_over_shear_modulus": 1.44, "young_moduli_along_x_y_z_GPa": [104, 93.8, 92.5], "linear_compressibilities_along_x_y_z_per_TPa": [4.68, 7.77, 7.59], "longitudinal_sound_speed_km_per_s": 5.35, "transverse_sound_speed_km_per_s": 3.21, "mean_sound_speed_km_per_s": 3.55, "debye_temperature_K": 448, "minimum_lattice_thermal_conductivity_W_per_m_K": 1.2}, "measured": ["Measured: density 3.45 g/cm³."], "ground_state": {"method": "r²SCAN", "program": "our DFT code", "energy_above_hull_meV_per_atom": 0, "magnetic_order_without_4f_moments": "none"}, "run_times": {"this_property": ["Our DFT code, r²SCAN relaxation in a fixed cell for the elastic constants, 9 runs (72 atoms, 24 k-points): from 36 s (2 steps) to 3.8 min (8 steps) on 16 vCPUs, summing to 21 min."]}}